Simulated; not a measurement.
{"formula": "K2UO4", "space_group": "I4/mmm", "property": "point defect", "of": {"defect": "Cl on O's site", "site": ["O", "4e", 0, 0, 0.146]}, "method": {"name": "r²SCAN supercell at one k-point, searched from several starting structures in PBEsol, relaxed in VASP, given its energies by single points in our DFT code, corrected for its size, and set against HSE06's band edges", "program": "VASP 6.6.1 for the supercells' structures, with our DFT code for their energies, our DFT code for the band edges and the permittivity, and pydefect 0.10.1 for the correction", "known_error": "Twenty donors' levels were 0.15 eV from measured ones on average, but the seven deeper than 0.1 eV were 0.4 off and the worst 1.4; formation energies were 0.5 eV off for Schottky and Frenkel pairs, nearly all in halides, and a like calculation of neutral oxygen vacancies was 0.8 eV off. All those tests but the oxygen vacancies' had VASP's energies for the supercells, and not our DFT code's. The cells weren't relaxed again in our DFT code, which would usually change the energies only slightly. A capture's relaxation and emission peak are more sensitive to that."}, "notes": ["The remaining notes are on the crystal's structure and ground state.", "Where empty 5f levels set the gap, that in r²SCAN can be far narrower than a hybrid functional's, and we haven't tested it against measurement.", "With spin–orbit coupling a gap in r²SCAN is usually too narrow, so it needn't be nearer the real one than the gap without."], "caution": "Some of these results are doubtful; see the notes after them.", "values": {"host_band_gap_eV": 3.92, "stable_charges": [1, 0], "further_charges_may_be_stable": true, "transition_levels": [{"charges": "+1/0", "above_valence_band_eV": 2.4, "below_conduction_band_eV": 1.52}], "formation_energy_with_fermi_level_at_valence_band_top_eV": {"+1": -0.98, "0": 1.42}, "formation_energy_with_fermi_level_in_mid_gap_eV": 0.98, "growth_for_these_energies": {"favours_the_defect": "most", "chemical_potentials_from_elements_at_0_K_eV": {"Cl": -2.32, "O": -1.81}, "in_equilibrium_with": ["solid KCl from the Materials Project", "solid KUO₃ from the Materials Project"]}, "unpaired_electrons": {"+1": 0, "0": 1}, "capture_of_a_carrier": {"charge_before": 0, "captures": "hole", "zero_phonon_line_eV": 2.4, "relaxation_energy_eV": 0.84, "mean_phonon_energy_meV": 84, "huang_rhys_factor": 10.0, "classical_barrier_to_nonradiative_capture_eV": 0.71, "emission_peak_if_radiative_eV": 1.55, "emission_width_at_300_K_eV": 0.65}}, "structure": {"cell": {"a": 4.34, "c": 13.2}, "sites": [["K", "4e", 0, 0, 0.3491], ["U", "2a", 0, 0, 0], ["O", "4c", 0, 0.5, 0], ["O", "4e", 0, 0, 0.146]], "relaxed_in": "r²SCAN", "starting_structure": "a measured one from the Crystallography Open Database"}, "ground_state": {"method": "r²SCAN", "program": "our DFT code", "energy_above_hull_meV_per_atom": 0, "magnetic_order": "none"}, "notes_on_the_results": {"notes": ["Charges from +1 to −1 were calculated, in a supercell of 49 atoms whose images lie 9.5 Å apart. There, at one mean-value k-point, away from Γ, VASP relaxed eight defect structures with PBEsol, and then, with r²SCAN, the best at each charge that the defect held. A relaxation stops, often at its first step in the second functional, once it is predicted to gain under 4 meV more in the first or 8 meV in the second, and that gain is counted. One that runs out of steps may have up to 50 meV left. The size correction (after Kumagai and Oba) uses a static permittivity of 6.1 to 14.8 by axis. Of two sites it is on the one that is lowest at a charge of +1, by 1.31 eV in PBEsol. Its other charges were started only there, and on another site its levels may differ.", "Aligned by the mean electrostatic potential, HSE06's valence-band top lies 0.82 eV below r²SCAN's, and its conduction-band bottom 0.86 eV above r²SCAN's, whose gap is 2.24 eV with the supercell's settings. These values leave out spin–orbit coupling, which narrows the ground state's gap by 0.57 eV. Unless it is said below, a deep level stays put while those edges move, so its depth changes by that edge's shift.", "The formation energies and levels are from single points in our DFT code with r²SCAN, at the same k-point, on the structures that VASP relaxed: the perfect cell's and the defect's at charges of +1, 0 and −1. The elements' energies are our DFT code's too, as the chemical potentials are. The structures, the spins, the orbitals that decide which states count and the relaxation that follows a capture are VASP's. So are r²SCAN's own gap and band edges above, and the energy by which the perfect crystal traps a carrier, which therefore compares only roughly with the energies here.", "At a charge of +1, it has 1 U at 2.66 Å, 5 K at 2.69 to 3.19 Å and 4 O at 3.24 Å, where O had 1 U at 1.93 Å, 5 K at 2.68 to 3.07 Å and 4 O at 2.90 Å, and lies 0.5 Å off the site. At a charge of 0, with one unpaired electron and 87% of the atoms' spin on one U, it has 1 U at 2.66 Å and 5 K at 2.72 to 3.16 Å, where O had 1 U at 1.93 Å and 5 K at 2.68 to 3.07 Å, and lies 0.5 Å off the site.", "At a charge of 0 the defect can capture a hole from the valence-band top, which frees 2.40 eV. The atoms then move, by 1.0 amu^½ Å in mass-weighted distance, and give 0.84 eV to phonons, so the emission peaks at 1.55 eV. Of that relaxation, 0.35 eV is the correction for the cell's size, mostly for the ions' polarisation beyond it. The motion and its forces are only those within the cell. By the forces that set off that motion, the phonons' mean energy is 84 meV, and so the Huang–Rhys factor is 10. That makes the band 0.63 eV wide at half its height in the cold, and 0.65 eV at 300 K. The two states' parabolas cross 0.71 eV up, which is the classical barrier to capture without light. Any error in HSE06's gap passes into these energies. Stiff modes rule the phonons' mean energy, so the Huang–Rhys factor is a lower bound. The hole is taken from its band's edge, though by this method it first traps itself in this crystal, by 0.36 eV, which would lower the zero-phonon line by as much. In our tests in GaN, this method's emission peaks were 0.15 to 0.9 eV too low.", "Much of the conduction-band bottom lies on U, whose 5f levels r²SCAN misplaces, so the defect's levels are less sure than usual. At a charge of −1 the extra electrons spread widely from each of the search's usual starting structures that settled in PBEsol, whose conduction band lies too low. A DX centre isn't ruled out.", "With the Fermi level at the valence-band top, the formation energy is 6.76 eV at a charge of −1. By these runs that charge is never stable, and in a larger cell the defect may not keep it.", "Cl₂ and O₂ are taken as no richer than at 1000 K and 1 bar, and all else is at 0 K. With the Fermi level less than 0.98 eV above the valence-band top its energy is below zero, so it would form until it had pushed the Fermi level back. The supercell's shape and volume were held, and the strain around this Cl reaches its images, so the formation energies may be too high or too low.", "Only the nearest neighbours are listed, so longer bonds may be left out. HSE06 often makes so wide a gap too narrow, by a few tenths of an eV or, in the widest, by over 2 eV, so levels may lie further from one edge or both than is given, and one just inside the true gap may be missed. The edges' error also passes into the formation energies of charged states, and of those with a shallow or localised carrier."]}, "run_times": {"this_property": ["Our DFT code, r²SCAN single point, 5 runs: from 5 s (7 atoms, 72 k-points) to 3.1 min (49 atoms, 1 k-point, charged cell) on 4 vCPUs, summing to 6.7 min.", "Our DFT code, HSE06 single point (7 atoms, 72 k-points): 16 s on 16 vCPUs (AMD EPYC).", "Our DFT code, r²SCAN single point with band energies (7 atoms, 147 k-points, bands at 4 k-points): 8 s on 4 vCPUs (AMD EPYC).", "Our DFT code, r²SCAN DFPT Γ-point phonons, permittivity and Born charges with their ground state (7 atoms, 147 k-points, 256-point k-mesh for the field's response in a reduced basis, 576-point k-mesh for the sum of the electric susceptibility): 1.9 min on 16 vCPUs (AMD EPYC).", "pydefect, finite-size charge corrections, 10 runs: 2 to 3 s each on 4 vCPUs (AMD EPYC), summing to 24 s.", "Its runs, timed or not, include those on the perfect crystal, and any on an element, but not those behind its hull of competing phases."]}}